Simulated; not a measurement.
{"formula": "Rh2Sb", "space_group": "Pnma", "property": "orbital make-up of the electronic states", "method": {"name": "r²SCAN, with Löwdin's projections of the states", "program": "our DFT code", "known_error": "In our tests on 61 crystals, our DFT code and VASP agreed within 0.05 eV on a centre and 1 point on a share nine times in ten, but another choice of orbitals often changes a share by 10 to 60% of itself, and typically moves a centre by 0.1 eV, or by 0.3 for an early metal's d and 0.7 for a metal's p."}, "notes": ["Our DFT code projects the states on free atoms' orbitals, made orthogonal by Löwdin's method, and our own script averages over energy, so counts and shares are approximate.", "A shell's centre is the mean energy of the middle 80% of its filled states, over all its element's atoms, and its marks are the means around their 10% and 90% points. Its count includes its share of the bonds, so a formally empty shell has one too.", "Energies are from the Fermi level, and states are counted down to −12 eV, or −17 for Sb 5s and Sb 5p. A shell may have gaps between its marks, so its centre is a mean and needn't be a level. Weight in a distant band can pull a mark far out, and the centre too.", "Densities of states are of both spins, and are converged to about 5%, except beside narrow peaks and in dips. Those at the Fermi level are averaged over about 0.1 eV, so beside a steep edge they take in its tail.", "The rest of the states lies in shells that aren't named, such as most elements' outer s, or in no orbital, as between the atoms. Most metals' empty p shells aren't projected on, so their neighbours' counts and shares take in part of that weight.", "These states are calculated without spin–orbit coupling, which would split Sb 5p."], "structure": {"cell": {"a": 5.803, "b": 4.171, "c": 7.971}, "sites": [["Rh", "4c", 0.04, 0.25, 0.1987], ["Rh", "4c", 0.1583, 0.25, 0.5691], ["Sb", "4c", 0.2171, 0.25, 0.8917]], "relaxed_in": "r²SCAN", "starting_structure": "a measured one from the Crystallography Open Database"}, "values": {"filled_shells": {"Rh 4d": {"electrons_per_atom": 8.5, "centre_eV": -2.51, "lower_mark_eV": -5.0, "upper_mark_eV": -0.7}, "Sb 5s": {"electrons_per_atom": 1.5, "centre_eV": -10.83, "lower_mark_eV": -11.8, "upper_mark_eV": -6.6}, "Sb 5p": {"electrons_per_atom": 3.1, "centre_eV": -4.9, "lower_mark_eV": -6.5, "upper_mark_eV": -2.0}}, "states_at_the_fermi_level_per_eV_per_atom": 0.62, "mean_states_per_eV_per_atom_in_ranges_from_the_fermi_level": {"−1.5 to 0 eV": 1.11, "−0.3 to 0 eV": 0.84, "0 to 0.3 eV": 0.48, "0 to 1.5 eV": 0.43}, "shares_at_the_fermi_level_percent": {"Rh 4d": 83, "Sb 5p": 11, "Sb 5s": 2, "the rest": 4}, "states_at_the_fermi_level_per_eV_per_atom_of_its_element": {"Rh 4d": 0.77, "Sb 5s": 0.03, "Sb 5p": 0.21}}, "ground_state": {"method": "r²SCAN", "program": "our DFT code", "energy_above_hull_meV_per_atom": 4, "magnetic_order": "none"}, "notes_on_the_results": {"notes": ["Within 1.5 eV of the Fermi level the density of states, per eV and atom and averaged over about 0.1 eV, is highest (1.72) at the lower end of that range. Within 1.5 eV of the Fermi level it is lowest (0.28) at +0.45 eV."]}, "run_times": {"this_property": ["Our DFT code, r²SCAN single point with density of states (12 atoms, 270 k-points, 1,728-point k-mesh for the density of states): 33 s on 16 vCPUs (AMD EPYC)."]}}